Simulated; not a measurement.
{"formula": "La2Ni3Ga6", "space_group": "P-62m", "property": "relaxed structure and formation energy", "method": {"name": "r²SCAN", "program": "dft", "known_error": "On alloys and other crystals with few anions or none in our tests, it missed measured formation enthalpies by 0.05 eV per atom and volumes by 1.5% on average. Its competing phases and elements may have used any of our builds. Put on one zero, their energies agreed within 0.13 meV per atom in nine of ten, but about one magnetic run in fifty ended in another state."}, "notes": ["A learned potential took the relaxation's first steps, and DFT finished it. No distortion of lower symmetry was looked for, except any that an order of spins or orbitals brings, so the crystal may be unstable against one.", "The hull is built from a list of measured and predicted phases of these elements, in the same method. Most of those were relaxed by a learned potential and then loosely by DFT, which in a few left the potential's cell as it was.", "In our tests the cohesive energies of 22 transition metals missed by 0.4 eV per atom on average, and a compound carries its elements' errors in proportion.", "The states at the Fermi level are averaged over about 0.1 eV.", "A label such as Ga1 counts that element's sites, in the structure's order.", "The formation energy is relative to double hcp La, ferromagnetic fcc Ni and α-Ga.", "Our list of phases has no other structure of this formula, so none was compared."], "values": {"formation_energy_eV_per_atom": -0.517, "energy_above_hull_meV_per_atom": 119, "cohesive_energy_eV_per_atom": 4.05, "band_gap_eV": 0.0, "states_at_fermi_level_per_eV_per_atom": 0.52, "unenhanced_sommerfeld_coefficient_mJ_per_K2_per_mol_of_atoms": 1.23, "density_g_per_cm3": 7.2, "volume_Å3_per_atom": 18.29, "magnetic_order": "none", "dimensions_of_bonding": 3, "is_polar": false, "nearest_neighbours_Å": {"Ni–Ga": 2.4, "La–Ga": 3.15}, "neighbours": {"La": "9 Ga (3 at 3.15 and 6 at 3.32 Å) and 6 Ni at 3.16 Å", "Ni": "5 Ga (2 at 2.40, 1 at 2.49 and 2 at 2.54 Å) and 4 La at 3.16 Å", "Ga1": "2 Ni at 2.40 Å, 6 Ga (2 at 2.57 and 4 at 2.88 Å) and 2 La at 3.15 Å", "Ga2": "3 Ni (1 at 2.49 and 2 at 2.54 Å), 4 Ga at 2.88 Å and 4 La at 3.32 Å"}, "lowest_mixture_of_other_formulas": [{"formula": "LaNi2Ga3", "space_group": "Cmcm", "share_of_atoms": 0.545, "formation_energy_eV_per_atom": -0.612, "structure_is_by_analogy": true}, {"formula": "LaNiGa3", "space_group": "I4mm", "share_of_atoms": 0.455, "formation_energy_eV_per_atom": -0.665, "structure_is_from": "OQMD"}], "energy_above_that_mixture_meV_per_atom": 119}, "structure": {"cell": {"a": 7.522, "c": 4.105}, "sites": [["La", "2c", "1/3", "2/3", 0], ["Ni", "3g", 0.3621, 0, 0.5], ["Ga", "3f", 0.1972, 0, 0], ["Ga", "3g", 0.6937, 0, 0.5]], "relaxed_in": "r²SCAN", "before_relaxation": {"source": "a calculated one from the Alexandria database", "space_group": "P-62m", "cell": {"a": 7.569, "c": 4.152}, "sites": [["La", "2c", "1/3", "2/3", 0], ["Ni", "3g", 0.3634, 0, 0.5], ["Ga", "3f", 0.1989, 0, 0], ["Ga", "3g", 0.6929, 0, 0.5]]}}, "notes_on_the_results": {"notes": ["No lower state came from starting with parallel or opposed spins."]}, "run_times": {"relaxation_and_ground_state": ["The learned potential PET-OMat, first guess at the structure, which DFT may not use (11 atoms): 9 s on 4 vCPUs (AMD EPYC).", "r²SCAN single point, 10 runs (11 atoms): from 11 s (324 k-points, light settings) to 36 s (588 k-points) on 4 vCPUs, summing to 3.4 min.", "r²SCAN single point, 4 runs (22 atoms, spin-polarised, light settings): from 13 s (5×5×5 k-mesh) to 34 s (180 k-points) on 16 vCPUs (AMD EPYC), summing to 96 s.", "r²SCAN relaxation, 2 runs (11 atoms): 8 s (225 k-points, 4 steps) and 18 s (588 k-points, 5 steps) on 16 vCPUs (AMD EPYC).", "r²SCAN single point with band energies (11 atoms, 270 k-points, bands at 120 k-points): 13 s on 16 vCPUs (AMD EPYC).", "Together these used 50 vCPU-minutes."]}}